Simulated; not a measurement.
{"formula": "LaPd2As2", "space_group": "I4/mmm", "property": "sound speeds, the Debye temperature, and rough estimates of the thermal conductivity", "method": {"name": "Christoffel's equation for sound, starting from the crystal as relaxed in PBE+D3", "program": "dft", "run_in": "PBE+D3", "by_quantity": ["Debye temperature, longitudinal speed of sound, transverse speed of sound: PBE+D3, from the elastic constants"], "in_general": "The elastic constants, from strained cells in the ground state's own method, give the speeds and the Debye temperature. Cahill's model gives the conductivity of a glass, and Slack's formula a rough one for the crystal, with no scattering calculated and the anharmonicity guessed from Poisson's ratio. In our test on 51 measured crystals, with r²SCAN's elastic constants, Slack's was typically off by a factor of 2.6, either way. The ground state's own program gives the stresses. Our own scripts fit the elastic constants to them, and apply the published formulas."}, "values": {"longitudinal_sound_speed_of_a_polycrystal_in_km/s": 4.45, "shear_sound_speed_of_a_polycrystal_in_km/s": 2.23, "Debye_mean_of_the_sound_speeds_in_km/s": 2.49, "highest_sound_speed_in_any_direction_in_km/s": 4.64, "lowest_sound_speed_in_any_direction_in_km/s": 1.85, "acoustic_impedance_of_a_polycrystal_in_MRayl": 38.9, "Debye_temperature_from_the_elastic_constants_in_K": 277, "least_lattice_thermal_conductivity_at_300_K_by_Cahill's_model_in_W/(m_K)": 0.65, "lattice_thermal_conductivity_at_300_K_by_Slack's_formula_in_W/(m_K)": null}, "structure": {"cell": {"a": 4.276, "c": 10.436}, "sites": [["La", "2a", 0, 0, 0], ["Pd", "4d", 0, 0.5, 0.25], ["As", "4e", 0, 0, 0.3805]], "relaxed_in": "PBE+D3", "starting_structure": "a calculated one from the Materials Project"}, "notes_on_the_results": {"notes": ["Sound, from the elastic constants by the DFT code's PBE+D3: in a polycrystal 4.45 km/s lengthwise and 2.23 in shear, from a bulk modulus of 115 GPa, a shear modulus of 43.2 GPa and a density of 8.73 g/cm³. Its acoustic impedance is 38.9 MRayl.", "The three waves' speeds in km/s are 4.44, 2.48 and 2.06 along a; 4.31, 2.48 and 2.48 along c. Over all directions they range from 1.85 to 4.64.", "Debye temperature: 277 K, from a mean speed of 2.49 km/s, which is over the single crystal's directions and weights the slowest waves most.", "Cahill's model gives 0.65 W/(m K) at 300 K for the conductivity that its lattice would have as a glass, which is roughly the least that it could have.", "In PBE+D3 it is a metal, whose electrons carry and scatter heat, so Slack's estimate is left out."]}, "run_times": {"this_calculation": ["PBE+D3 relaxation in a fixed cell for the elastic constants, 4 runs (5 atoms, 16×16×16 k-mesh): from 15 s (3 steps) to 64 s (4 steps) on 16 vCPUs, summing to 2.9 min."]}}